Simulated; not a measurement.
{"series": "BNB* → BN* + B*, on the clean faces of conductors", "what_changes": "the face", "about": "These values are gathered from the members' own records, and the series may have further members that aren't given here. A pair of members is compared in the methods that have both. The methods disagree on it if two put it in opposite orders, each by more than any stated margin, and it's otherwise too close to tell if one is within that margin. Signs are counted likewise. A percentage is null where the mean size is within the margin. Agreement between methods doesn't show that they're right.", "quantities": [{"quantity": "the reaction's energy, in eV", "methods_and_checks": ["Plane-wave PAW DFT. rev-vdW-DF2 made the structures and vibrations, from starts that learned potentials proposed, and r²SCAN+rVV10, optB88-vdW and RPBE are single points on those structures. optB88-vdW is close kin to rev-vdW-DF2, so their agreement shows little, and RPBE has no dispersion, so it binds large fragments too weakly. A star marks what is adsorbed. Each fragment is alone in its cell on a clean face, where a film that grows is crowded and rough. Energies are electronic, with no zero-point energy unless they say so. Against 9 binding energies of H, O and small molecules on Ru, Rh and Ir, derived from measurements, the mean absolute error was 0.33 eV (29% of the mean size) in rev-vdW-DF2, 0.49 (43%) in r²SCAN+rVV10, 0.33 (29%) in optB88-vdW and 0.29 (25%) in RPBE. In rev-vdW-DF2, all of them were too strong. RPBE's error is mostly that of NH₃ and two alkanes, which it binds too weakly or not at all. In rev-vdW-DF2, 7 differences between them of over 0.2 eV (0.61 on average) were 25% off, and 100% had the right sign. So rev-vdW-DF2 missed our pass mark (0.2 eV and 25%, with differences under 50% off and 85% right in sign). Trends between faces are barely tested. No measured case had a halogen, a precursor or a large ligand, or was on Mo or a compound. No measured case had B, Si, P, a bare cluster or a C–C scission, and the error in an energy of formation grows with each atom."], "members": [{"member": "Ir(111)", "rev-vdW-DF2": 0.93, "r²SCAN+rVV10": 0.81, "optB88-vdW": 1.0, "RPBE": 1.03}, {"member": "Ir(211)", "rev-vdW-DF2": -0.61, "r²SCAN+rVV10": -0.81, "optB88-vdW": -0.49, "RPBE": -0.61}, {"member": "Mo(110)", "rev-vdW-DF2": 0.09, "r²SCAN+rVV10": 0.04, "optB88-vdW": 0.09, "RPBE": 0.09}, {"member": "Mo(321)", "rev-vdW-DF2": -0.6, "r²SCAN+rVV10": -0.7, "optB88-vdW": -0.65, "RPBE": -0.67}, {"member": "Ru(0001)", "rev-vdW-DF2": 0.62, "r²SCAN+rVV10": 0.53, "optB88-vdW": 0.65, "RPBE": 0.67}, {"member": "Ru(10-15)", "rev-vdW-DF2": -0.2, "r²SCAN+rVV10": -0.22, "optB88-vdW": -0.24, "RPBE": -0.25}], "agreement": {"margin": 0.05, "all methods but RPBE": {"on_each_member's_sign": {"agree": 5, "disagree": 0, "too_close_to_tell": 1}, "on_each_pair's_order": {"agree": 14, "disagree": 1}}, "all methods": {"on_each_member's_sign": {"agree": 5, "disagree": 0, "too_close_to_tell": 1}, "on_each_pair's_order": {"agree": 14, "disagree": 1}}, "r²SCAN+rVV10 against rev-vdW-DF2": {"on_each_member's_sign": {"agree": 5, "disagree": 0, "too_close_to_tell": 1}, "on_each_pair's_order": {"agree": 14, "disagree": 0, "too_close_to_tell": 1}, "mean_difference": -0.0967, "mean_absolute_difference_as_percent_of_the_mean_size": 19.0, "mean_absolute_difference_in_changes_between_members_as_percent_of_their_mean_size": 9.6}, "optB88-vdW against rev-vdW-DF2": {"on_each_member's_sign": {"agree": 6, "disagree": 0}, "on_each_pair's_order": {"agree": 14, "disagree": 0, "too_close_to_tell": 1}, "mean_difference": 0.0217, "mean_absolute_difference_as_percent_of_the_mean_size": 10.2, "mean_absolute_difference_in_changes_between_members_as_percent_of_their_mean_size": 10.4}, "RPBE against rev-vdW-DF2": {"on_each_member's_sign": {"agree": 6, "disagree": 0}, "on_each_pair's_order": {"agree": 14, "disagree": 0, "too_close_to_tell": 1}, "mean_difference": 0.005, "mean_absolute_difference_as_percent_of_the_mean_size": 8.9, "mean_absolute_difference_in_changes_between_members_as_percent_of_their_mean_size": 9.9}}}, {"quantity": "the barrier, as the rise from the reactants to the highest of them, the top and the products, in eV", "methods_and_checks": ["Plane-wave PAW DFT. rev-vdW-DF2 made the structures and vibrations, from starts that learned potentials proposed, and r²SCAN+rVV10, optB88-vdW and RPBE are single points on those structures. optB88-vdW is close kin to rev-vdW-DF2, so their agreement shows little, and RPBE has no dispersion, so it binds large fragments too weakly. A star marks what is adsorbed. Each fragment is alone in its cell on a clean face, where a film that grows is crowded and rough. Energies are electronic, with no zero-point energy unless they say so. Against 15 barriers of small molecules on Ru, Rh, Ir and NiAl, derived from measurements (three are those of functionals that match molecular beams, one of them RPBE), the mean absolute error was 0.41 eV (46% of the mean size) in rev-vdW-DF2, 0.50 (55%) in r²SCAN+rVV10, 0.35 (39%) in optB88-vdW and 0.16 (18%) in RPBE. On average rev-vdW-DF2 put the 7 from the gas 0.56 eV (77%) too low, the 5 splittings on the surface 0.29 eV (31%) too low and the 3 recombinations 0.28 eV (22%) too high. In rev-vdW-DF2, 29 differences between them of over 0.2 eV (0.87 on average) were 58% off, and 86% had the right sign. So rev-vdW-DF2 missed our pass mark (0.2 eV and 25%, with differences under 50% off and 85% right in sign). RPBE met it. Trends between faces are barely tested. No measured case had a halogen, a precursor or a large ligand, or was on Mo or a silicide. No measured case had B, Si, P, a bare cluster or a C–C scission, and the error in an energy of formation grows with each atom."], "members": [{"member": "Ir(111)", "rev-vdW-DF2": 1.63, "r²SCAN+rVV10": 1.62, "optB88-vdW": 1.62, "RPBE": 1.65}, {"member": "Ir(211)", "rev-vdW-DF2": 1.23, "r²SCAN+rVV10": 1.13, "optB88-vdW": 1.34, "RPBE": 1.19}, {"member": "Mo(110)", "rev-vdW-DF2": 1.14, "r²SCAN+rVV10": 1.2, "optB88-vdW": 1.19, "RPBE": 1.2}, {"member": "Mo(321)", "rev-vdW-DF2": 0.51, "r²SCAN+rVV10": 0.56, "optB88-vdW": 0.51, "RPBE": 0.51}, {"member": "Ru(0001)", "rev-vdW-DF2": 1.63, "r²SCAN+rVV10": 1.65, "optB88-vdW": 1.61, "RPBE": 1.61}, {"member": "Ru(10-15)", "rev-vdW-DF2": 1.2, "r²SCAN+rVV10": 1.26, "optB88-vdW": 1.19, "RPBE": 1.21}], "agreement": {"margin": 0.05, "all methods but RPBE": {"on_each_member's_sign": {"agree": 6, "disagree": 0}, "on_each_pair's_order": {"agree": 11, "disagree": 2, "too_close_to_tell": 2}}, "all methods": {"on_each_member's_sign": {"agree": 6, "disagree": 0}, "on_each_pair's_order": {"agree": 11, "disagree": 2, "too_close_to_tell": 2}}, "r²SCAN+rVV10 against rev-vdW-DF2": {"on_each_member's_sign": {"agree": 6, "disagree": 0}, "on_each_pair's_order": {"agree": 12, "disagree": 1, "too_close_to_tell": 2}, "mean_difference": 0.0133, "mean_absolute_difference_as_percent_of_the_mean_size": 4.1, "mean_absolute_difference_in_changes_between_members_as_percent_of_their_mean_size": 14.6}, "optB88-vdW against rev-vdW-DF2": {"on_each_member's_sign": {"agree": 6, "disagree": 0}, "on_each_pair's_order": {"agree": 12, "disagree": 0, "too_close_to_tell": 3}, "mean_difference": 0.02, "mean_absolute_difference_as_percent_of_the_mean_size": 2.7, "mean_absolute_difference_in_changes_between_members_as_percent_of_their_mean_size": 11.8}, "RPBE against rev-vdW-DF2": {"on_each_member's_sign": {"agree": 6, "disagree": 0}, "on_each_pair's_order": {"agree": 11, "disagree": 0, "too_close_to_tell": 4}, "mean_difference": 0.005, "mean_absolute_difference_as_percent_of_the_mean_size": 2.0, "mean_absolute_difference_in_changes_between_members_as_percent_of_their_mean_size": 8.9}}}]}